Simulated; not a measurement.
{"film": "amorphous InGaZnO₄ (cooled at 3 K/ps)", "defect": "one H in an oxygen vacancy", "method": "Plane-wave PAW DFT in VASP 6.6.1, with the potentials In_d, Ga_d_GW, Zn, O and H, at 450 eV, in a periodic amorphous cell of about 72 metal atoms, made self-consistent at the one k-point (¼, ¼, ¼). Each run begins with a rough one in PBEsol, which in a charged cell gives a BRMIX warning, as it starts from neutral atoms. Every run is a single point at a structure that r²SCAN relaxed in our DFT code, in a cell that a learned potential had quenched. A defect's structure is a minimum from a search about one site. It needn't be the lowest there, nor its charge the stable one. The cell has one defect for about 100 O, and a uniform background cancels any charge. Its O are matched to the perfect film's by the least movement, which also names any vacant site, and a distance from the defect is from the nearest of that site and its H. r²SCAN and LAK are meta-GGAs, and HSE06 is a screened hybrid. A shift is a core electron's binding energy, as XPS sees it, less its element's mean in the perfect cell. An initial-state shift has no hole, and is that of the depth of r²SCAN's 1s level, for the metals too. A shift with the hole comes from the cost in total energy of taking an electron from one atom's O 1s, In 3d, Ga 2p or Zn 2p shell and out of the cell, while the valence electrons relax, without spin, and the atoms and the other core electrons are held. That cost less the 1s level's depth is set against its mean over eight O, or two atoms of that metal, drawn at random from the perfect cell, and the difference is added to the initial-state shift. A defect's cell is aligned with the perfect one on the levels of the half of the atoms that lie furthest from the defect. The atoms described are any hydroxyl's O, the nearest metal to any H on metal and, where electrons are trapped, the nearby metal or pair of metals whose spheres gain most s electrons in r²SCAN. Beside an H, those must also match the metals that hold the electrons in our DFT code. If that leaves no O or no metal, the most changed one is added, which is that within 4 Å whose 1s level the defect moves most, up or down. In, Ga and Zn count as bonded to O within 2.65, 2.35 and 2.5 Å, and to H within 2.45, 2.2 and 2.25, and H to O within 1.3.", "film's_making": "The film is modelled by 8 cubic, periodic and stoichiometric cells of 168 atoms, with no surface and no hydrogen of their own. A learned potential cooled each from a melt, at 3 K/ps from 1,900 to 700 K, at no pressure. r²SCAN relaxed the cells to zero pressure, though a cube keeps a shear stress of about 1 GPa, and aged them: it put a vacancy (neutral, and +2) or a proton at each O, or a hydride beside each metal atom, relaxed, undid that and relaxed again, and kept any form that was over 0.04 eV lower with no O–O or metal–metal bond. A wider search can still find lower ones. A sputtered or ALD film isn't made so, and its structure may differ.", "known_errors": "An initial-state shift can have the wrong sign beside a defect: in our first 450 or so defects, r²SCAN's hole added 0.4 to 1.0 eV at a hydroxyl, and took 0.3 to 1.0 eV from a metal with trapped electrons, 0.2 ± 0.1 from a hydride's metal and 0.1 ± 0.2 from an O beside a vacancy. Beside a charged defect that was alone, with no free carriers, the shifts would be roughly 0.2 eV higher for each positive charge and lower for each negative one, which can be 100% of them, and that isn't added. The few drawn atoms leave the zero of the shifts with a hole unsure by about 0.04 eV, or 8% of a shift of 0.5 eV. In five defects' cells, a cutoff of 600 eV or four k-points moved r²SCAN's shifts by at most 0.01 eV, or 2% of their mean size. Between gases, such shifts were within about 5% of those of PySCF with all electrons, though each metal had only two or three gases. No larger cell was tried, and no second code has repeated a film.", "lab_check": "Against hydroxyls' measured O 1s shifts in eight crystalline hydroxides and oxyhydroxides, r²SCAN's were 14% (0.16 eV) off on average, mostly too small, which passes our bar of 25%. LAK's and HSE06's were 12% off. In amorphous InGaZnO₄, ZnGa₂O₄ and ZnAl₂O₄, seven separations of O 1s from a metal's line, less the same in that metal's own oxide, were 92% (0.23 eV) off in r²SCAN, which misses that bar, though the sources themselves scatter by 0.1 to 0.3 eV. The shifts of metal–metal bonds in GaSe and InSe had the right sign and were 33% too small, but are too few for a test. No shift at a vacancy or a hydride was checked.", "series": "XPS shifts: single H atoms in oxygen vacancies in amorphous InGaZnO₄ (cooled at 3 K/ps)", "cell": {"name": "cell 5, site 112", "atoms_with_no_defect": "In24 Ga24 Zn24 O96", "side_Å": 12.88, "film's_density_g/cm³": 5.88}, "charge": "+1", "hydrogen_is": "H on metal", "metals_about_the_vacant_site_in_the_perfect_film": "In2GaZn", "atoms_within_4_Å_of_the_defect_or_described_below,_by_their_numbers_in_this_cell,_xyz_in_Å": "the vacant site: 0.22 0.68 -0.20; H 167: 0.00 0.00 0.00; Zn 62: 1.48 -1.01 0.23; In 2: -1.61 0.57 0.82; Ga 41: 0.78 1.38 -2.22; O 80: -1.18 2.63 0.36; O 104: 2.10 -0.06 -1.73; O 112: 1.47 2.77 -1.11; O 94: 0.71 -1.97 1.80; In 1: 0.71 3.15 0.99; O 97: 0.80 -2.49 -1.09; O 85: -0.43 0.92 2.77; O 165: -0.18 -0.21 -3.03; O 117: -0.95 2.43 -2.52; O 130: 2.15 2.07 1.90; Ga 38: 1.13 -1.46 -2.61; O 95: -3.13 0.73 -0.64; O 90: -2.50 -2.25 -0.59; Ga 30: -0.94 -3.15 -0.93; O 143: -2.61 -0.98 1.98; In 6: -0.67 -1.28 3.22; Ga 34: -2.70 1.98 -1.88; O 141: 3.27 -1.38 0.80; Ga 31: 1.33 1.28 3.34; In 3: -0.26 4.26 -1.70", "about_this_form": ["The film doesn't go back once this defect is undone, so its changes include a lasting rearrangement."], "atoms": [{"line": "O 1s of atom 141", "is": "the most changed O within 4 Å", "neighbours_(and_how_many_O_each_metal_has)": "Zn at 1.91 Å (4 O), Zn at 1.93 Å (5 O), In at 2.10 Å (5 O)", "from_the_defect_Å": 3.64, "in_the_perfect_film": "Zn at 2.00 Å (5 O), Zn at 2.02 Å (5 O), Zn at 2.05 Å (4 O), In at 2.18 Å (5 O)", "moved_from_there_Å": 0.23, "initial-state_shift_in_r²SCAN_eV": -0.97, "of_which_the_change_from_the_perfect_film_eV": -0.77, "shift_with_the_hole_eV": {"r²SCAN": -1.18, "LAK": -1.21, "HSE06": -1.25}}, {"line": "Zn 2p of atom 62", "is": "the nearest metal to an H on metal", "neighbours": "O at 1.91, 1.99, 2.09 and 2.26 Å; H at 1.81 Å; nearest metal Zn at 2.81 Å", "from_the_defect_Å": 1.81, "in_the_perfect_film": "O at 1.96, 2.02, 2.03, 2.10 and 2.30 Å; nearest metal Zn at 2.76 Å", "moved_from_there_Å": 0.24, "initial-state_shift_in_r²SCAN_eV": 0.14, "of_which_the_change_from_the_perfect_film_eV": 0.05, "shift_with_the_hole_eV": {"r²SCAN": -0.07, "LAK": -0.08, "HSE06": -0.06}}], "other_atoms_within_4_Å": {"columns": "the atom (and its neighbours), its distance from the defect in Å, its initial-state shift in r²SCAN, and the change in that from the perfect film, in eV", "rows": ["In 2 (5 O and 1 H, was 6 O) 1.89 -0.15 -0.09", "Ga 41 (5 O, was 6 O) 2.21 0.61 0.51", "O 80 (In2Ga, was In2GaZn) 2.46 -0.68 -0.17", "O 104 (Ga2Zn2) 2.54 0.53 0.49", "O 112 (In3Ga) 2.60 0.58 0.17", "O 94 (In2Zn2) 2.76 -0.64 -0.16", "In 1 (5 O) 2.79 0.10 0.10", "O 97 (Ga2Zn2) 2.83 0.81 0.20", "O 85 (In2GaZn) 2.95 -0.09 -0.06", "O 165 (Ga3) 3.00 0.41 0.28", "O 117 (In2Ga2, was InGa2) 3.13 0.48 0.27", "O 130 (InGaZn) 3.17 0.17 -0.14", "Ga 38 (4 O) 3.20 0.23 0.24", "O 95 (InGaZn) 3.28 -0.38 -0.13", "O 90 (Ga2Zn) 3.41 0.11 -0.04", "Ga 30 (4 O) 3.42 0.13 0.03", "O 143 (In3Ga) 3.42 -0.05 -0.10", "In 6 (6 O, was 5 O) 3.53 -0.29 -0.05", "Ga 34 (4 O) 3.61 -0.04 0.05", "Ga 31 (4 O) 3.76 0.01 -0.07", "In 3 (5 O) 3.92 0.26 0.10"]}, "initial-state_shifts_in_r²SCAN_of_the_cell's_95_O": {"mean_change_from_the_perfect_film_of_the_13_within_4_Å_eV": -0.01, "greatest_eV": {"here": 0.81, "at_the_same_sites_in_the_perfect_film": 0.79}, "number_over_+0.8_eV": {"here": 1, "at_the_same_sites_in_the_perfect_film": 0}}, "rough_addition_to_the_shifts_beside_the_defect_if_it_were_alone,_with_no_background_or_free_carriers,_as_a_point_charge_in_the_film's_calculated_static_permittivity_eV": 0.2, "mean_seconds_for_one_hole_on_16_vCPUs,_with_the_last_two_starting_from_r²SCAN's_orbitals": {"the start in PBEsol": 309, "r²SCAN": 472, "LAK": 462, "HSE06": 2682}, "run_times": ["r²SCAN ground state, with core levels and field gradients, in VASP, 2 runs (168 atoms): 576 to 863 s each on 16 vCPUs (AMD EPYC, Intel Xeon).", "single points with a core hole in r²SCAN, then LAK, then HSE06, in VASP, 2 runs (168 atoms): 3,749 to 4,105 s each on 16 vCPUs (AMD EPYC, Intel Xeon).", "LAK ground state, with core levels and field gradients, in VASP (168 atoms): 930 s on 16 vCPUs (AMD EPYC).", "HSE06 ground state, with core levels and field gradients, in VASP (168 atoms): 3,731 s on 16 vCPUs (AMD EPYC)."]}